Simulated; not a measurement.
{"material": "amorphous B₃₇H₃₀N₂₅C₈ at 2.038 g/cm³", "nominal_atomic_percent": {"B": 37.0, "C": 8.0, "H": 30.0, "N": 25.0}, "how_its_cells_were_made": "Learned potentials (NEPs) cooled 6 melts of about 125 atoms (starting temperature 3700 to 4000 K) at 8.2 to 540 K/ps, at the stated density. Of several coolings of each, the amorphous one of lowest energy was annealed by the learned potential PET-MAD. The amorphous ones were 6 from NEP89. VASP, in r²SCAN+rVV10 without spin, then relaxed each glass's atoms at 0 K. Springs hindered gas molecules from forming while it was hot. The density is an input. So fast a quench leaves far more dangling bonds than a real film has, and the composition may really crystallise or unmix.", "cell": "Number 4 of 6. One cell's values scatter about the glass's.", "atoms_in_the_cell": {"B": 46, "C": 10, "H": 37, "N": 31}, "structure": {"method": "A learned potential's quench, last relaxed in r²SCAN+rVV10 by our DFT code.", "cubic_cell_side_angstrom": 9.609, "positions_angstrom": {"B": [[3.21, 7.86, 8.29], [8.3, 3.23, 8.86], [5.82, 1.62, 5.9], [7.6, 7.55, 7.96], [5.06, 4.17, 8.9], [7.89, 3.12, 5.2], [9.47, 1.16, 8.96], [7.08, 3.8, 3.11], [9.13, 8.98, 3.85], [0.65, 8.67, 8.11], [7.9, 6.78, 3.94], [6.99, 2.82, 7.87], [1.48, 9.42, 0.83], [3.92, 2.74, 4.89], [7.99, 0.96, 4.98], [2.48, 3.98, 8.54], [8.34, 4.42, 4.0], [3.14, 5.56, 4.92], [2.15, 3.68, 5.87], [3.62, 5.91, 0.2], [0.01, 3.35, 4.4], [1.92, 7.79, 4.77], [9.23, 8.68, 6.11], [7.35, 0.33, 7.28], [5.09, 4.51, 1.73], [2.65, 8.04, 1.01], [6.39, 0.32, 0.88], [7.79, 1.4, 2.58], [6.09, 6.35, 6.25], [5.41, 5.26, 4.14], [4.4, 7.45, 4.88], [3.87, 6.54, 2.57], [5.61, 3.99, 6.3], [6.94, 8.63, 2.77], [0.62, 5.57, 5.04], [0.96, 3.22, 0.45], [8.92, 3.85, 2.5], [3.88, 0.21, 5.06], [8.2, 3.53, 6.93], [9.48, 3.03, 6.11], [5.36, 8.69, 6.63], [7.13, 5.01, 7.98], [7.95, 5.88, 0.5], [7.03, 3.38, 0.56], [5.5, 8.63, 8.7], [9.42, 6.93, 8.59]], "C": [[2.51, 3.02, 7.19], [9.11, 7.87, 7.39], [0.87, 7.97, 1.54], [7.75, 2.86, 2.01], [3.81, 4.97, 8.65], [2.43, 2.93, 0.2], [8.74, 5.82, 4.75], [1.52, 0.87, 1.99], [0.68, 8.76, 4.89], [0.53, 4.3, 1.56]], "H": [[3.42, 2.43, 7.22], [0.66, 1.53, 1.94], [0.76, 2.65, 3.77], [1.74, 7.37, 6.94], [8.22, 5.74, 5.7], [2.4, 1.5, 1.93], [9.46, 8.25, 1.27], [3.07, 3.25, 1.02], [3.5, 5.68, 6.06], [0.97, 7.95, 2.61], [0.77, 6.31, 8.9], [4.5, 1.78, 1.63], [3.86, 5.51, 7.71], [1.4, 4.63, 2.14], [0.93, 6.94, 1.19], [2.78, 9.29, 0.6], [0.38, 1.98, 6.37], [5.68, 1.28, 8.0], [0.24, 5.2, 1.0], [6.76, 1.14, 0.12], [6.77, 6.41, 3.71], [7.75, 5.91, 1.68], [4.56, 1.47, 2.31], [5.99, 7.94, 2.67], [1.46, 4.66, 8.47], [2.47, 3.83, 3.81], [2.6, 1.45, 3.85], [1.69, 2.36, 7.45], [1.52, 0.35, 2.94], [2.74, 1.95, 9.46], [4.95, 8.41, 1.12], [8.25, 4.75, 7.07], [1.1, 0.16, 5.02], [8.45, 0.79, 8.33], [3.25, 8.47, 2.99], [2.3, 8.91, 6.8], [9.59, 1.41, 3.78]], "N": [[5.59, 3.79, 0.57], [3.38, 1.46, 4.48], [5.75, 4.4, 3.04], [0.76, 0.06, 9.14], [8.78, 0.82, 3.65], [5.53, 8.9, 0.45], [5.81, 5.14, 5.53], [7.81, 4.66, 9.35], [8.09, 8.1, 3.43], [6.46, 1.53, 7.39], [5.99, 3.98, 7.77], [1.82, 6.33, 4.77], [4.07, 5.55, 1.56], [4.43, 8.32, 7.84], [6.94, 0.33, 2.18], [3.04, 3.97, 4.65], [4.97, 2.84, 5.77], [8.23, 0.12, 6.1], [4.27, 6.24, 3.98], [6.65, 8.78, 7.78], [3.02, 7.18, 9.54], [5.05, 0.32, 5.83], [3.29, 8.41, 4.88], [1.99, 8.21, 7.48], [6.98, 1.89, 4.94], [9.5, 2.51, 9.31], [5.52, 7.55, 5.72], [3.36, 7.81, 2.24], [8.22, 7.07, 9.35], [0.81, 4.14, 5.53], [6.84, 6.33, 7.47]]}}, "density": {"method": "It's an input.", "g_per_cm3": 2.04}, "pressure": {"method": "The static pressure at that density, in r²SCAN+rVV10 by our DFT code.", "known_error": "It was within 1.5 GPa of VASP's in 19 films. It depends on the quench, and isn't a prediction of a deposited film's stress.", "gpa": 6.4}, "thermal_conductivity": {"method": "Calculated by the harmonic theory of Allen and Feldman, in r²SCAN+rVV10 without spin, by our plane-wave PAW DFT code. That relaxed the cell's atoms again at its volume, to 0.003 eV/Å, and found its force constants by perturbation theory, at 500 eV and the k-point (¼, ¼, ¼). They were interpolated to 4×4×4 wavevectors, with the long-ranged forces of the Born charges. A mode's diffusivity sums its couplings to the others by the heat flux, and we gave that sum's delta function a Gaussian's standard deviation of 2.3 meV, which is four spacings of the lower half of the modes. The modes have Bose–Einstein statistics, and the structure is frozen at every temperature. Anharmonicity, the long free paths of sound waves, any electrons' heat and a film's interfaces are left out.", "known_error": "It failed its check, and can read far too low. For 17 films of silicon nitride, silicon and carbon at room temperature, it gave a median 0.7 of the measured value, and 0.4 to 1.0 for eight in ten. It told them apart no better than one constant does. Hydrogenated silicon came out at a third of the measured value, and a bulk diamond-like carbon at under a tenth. Three carbon films read 0.8 to 1.5 at room temperature, and 0.4 to 0.9 at 100 K.", "cautions": ["Some of these results are doubtful; see the notes after them."], "at_300_k_w_per_m_k": 1.22, "along_x_y_and_z_at_300_k_w_per_m_k": [1.19, 1.38, 1.1], "by_temperature_w_per_m_k": {"100 K": 0.388, "150 K": 0.64, "200 K": 0.868, "250 K": 1.06, "300 K": 1.22, "400 K": 1.46, "500 K": 1.62, "600 K": 1.73}, "notes_on_the_results": {"cautions": ["In this cell, halving or doubling the Gaussian changes the value at 100 K by 12%."]}}, "dielectric_response": {"method": "Perturbation theory in r²SCAN+rVV10 by our DFT code, on a shifted 2×2×2 mesh, with the ions' part from the harmonic modes at Γ. One soft mode can dominate that part in a cell.", "known_error": "These weren't checked against measurements, and defect levels in a quenched cell's gap can inflate them. In 16 cells the electronic constant was a median 7% above that of a method in VASP, and the static one 11%.", "electronic_dielectric_constant": 4.4, "static_dielectric_constant": 6.71, "mean_born_charges_e": {"B": 1.65, "C": -1.25, "H": -0.02, "N": -2.02}}, "notes_on_the_results": {"remarks": ["The cells together hold free molecules, which a real film might lose: 1 H2."]}, "run_times": ["r²SCAN+rVV10 relaxation, perturbation theory with a field and Allen–Feldman sums in our DFT code (124 atoms): 512 s on 16 vCPUs (AMD EPYC)."]}